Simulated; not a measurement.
{"reaction": "MoOCl4 → MoCl4 + O", "what": "Loss of O from tetrachlorooxomolybdenum as an atom, in the gas", "about": "Each species is calculated as one uncharged molecule in vacuum, in its lowest form found, whatever its form in a real solid, liquid or vapour. Molecules are chosen to fill series, and some have never been made.", "series": ["Loss of O from Mo(O)Z4 as an atom, in the gas"], "method": {"program": "The DFT code, in Gaussian basis sets, with all electrons and scalar relativity (X2C).", "structures": "Shapes, conformers and spins were searched with the learned potential OrbMol-v2. The lowest few of each spin were then relaxed in PBE0-D3(BJ), which also gave the harmonic vibrations. That used x2c-TZVPPall on C and H, and the energies' basis on other atoms.", "energies": "Single points on those structures, each with a search for lower electronic states, in x2c-TZVPPall (quadruple zeta from K on) with added diffuse functions, and with no counterpoise correction. Open shells are unrestricted, and so is a singlet where that lowers it. Each species has the spin that is lowest in ωB97M-V, which is the main method. ωB97M(2) is a double hybrid. Its second-order term can fail badly for a partly filled d shell, above all in the first row.", "CCSD(T)": "On restricted Hartree–Fock orbitals, in x2c-TZVPPall, plus MP2's change on going to x2c-QZVPPall with added diffuse functions. Hf to Hg instead have cc-pwCVTZ-PP and cc-pwCVQZ-PP, with core potentials. The valence is correlated, with any shells just under it, and the rest is frozen. It isn't extrapolated to a complete basis.", "thermal_terms": "An ideal gas at 1 bar, of rigid rotors with PBE0-D3(BJ)'s unscaled harmonic vibrations. The entropy of modes under about 100 cm⁻¹ is damped by Grimme's formula. Only one conformer counts, so entropies and free energies of floppy molecules are rough. All the methods share these terms, and the spin–orbit shift.", "charges_and_bond_orders": "Intrinsic charges and spin populations come from the DFT code's own form of intrinsic atomic orbitals, and bond orders are Wiberg–Mayer indices in similar orbitals.", "spin_orbit_coupling": "Its shift is that of self-consistent two-component PBE0, in a triple-zeta basis with spin–orbit core potentials on heavy atoms. A light degenerate radical has its first-order lowering instead, and a free F, Cl or Br atom has its hydride's shift plus that lowering (an atom's from the DFT code's built-in PBE atom)."}, "check_against_measurements": "This reaction counts as unchecked, as the check had too few cases like it. On 30 measured transition metals' bond enthalpies (nearly all to F, Cl or methyl, and none of them to Zr or Hf), ωB97M-V is off by a mean of 18 kJ/mol (4.8%), and passes the marks that were set beforehand.", "check_of_the_search": "Of 139 random reactions that were searched again, with 2.5 times the effort and other random starts, 0 of 263 species and 2 of 32 saddles came out over 4 kJ/mol lower. The largest fall in a barrier was 41 kJ/mol (13%). The reaction enthalpies moved by a mean of 0.1 kJ/mol (0.04%). That leaves out 1 whose repeat hadn't ended.", "doubts": ["Some of these results are doubtful; see the notes after them."], "products_less_reactants": {"enthalpy_at_298_K_kJ_per_mol": {"ωB97M-V": 424.9, "PBE0-D3(BJ)": 435.4, "r²SCAN-D4": 487.4, "ωB97M(2)": 483.5, "CCSD(T)": 459.3}, "agreement": "The 5 values agree on its sign. They span 62 kJ/mol, or 15% of ωB97M-V's.", "its_parts_kJ_per_mol": {"ωB97M-V electronic energy": 431.4, "spin–orbit shift": -1.2, "PBE0-D3(BJ) zero-point energy": -10.3, "heating to 298 K": 5.0}, "PBE0-D3(BJ)_entropy_at_298_K_J_per_mol_K": 154, "ωB97M-V_Gibbs_energy_at_1_bar_kJ_per_mol": {"298 K": 379, "500 K": 349, "700 K": 320}, "D3(BJ)_dispersion's_part_of_PBE0's_value_kJ_per_mol": 5.6}, "the_broken_bond_in_PBE0-D3(BJ)": {"ligand": "O", "distances_Å": {"Mo–O": 1.633}, "bond_order": 2.02, "relaxed_force_constant_N_per_m": 952, "ligand's_intrinsic_charge_e": -0.33, "ligand's_Bader_charge_e": -0.65, "electronic_energy_to_part_the_unrelaxed_fragments_kJ_per_mol": 639, "their_relaxation_afterwards_kJ_per_mol": {"the rest": -197, "the ligand": 0}}, "ceilings_on_the_rate": {"method": "A rough ceiling, as no path was searched: the equilibrium constant, times the rate at which the two products would rejoin if every collision of hard spheres 5 Å across did so, and at most kT/h. A barrier to rejoining, a change of spin or the need to line up makes the real rate lower, perhaps by powers of ten. It's the forward rate alone, in the high-pressure limit, so a small molecule at a reactor's pressure can be far slower, and a surface far faster. The rates aren't checked against measurements, and an error of 10 kJ/mol changes one 8-fold at 300 °C. The methods share their entropies, whose error can be tenfold too, and isn't in the spread.", "200 °C": {"log10_of_the_rate_per_s": {"ωB97M-V": -29.0, "PBE0-D3(BJ)": -30.1, "r²SCAN-D4": -35.9, "ωB97M(2)": -35.4, "CCSD(T)": -32.8}, "spread_across_methods_in_powers_of_ten": 6.9, "in_ωB97M-V": {"set_by": "the products' parting", "ΔH_kJ_per_mol": 426, "log10_of_the_prefactor_of_exp(−ΔH/RT)_per_s": 18.0}}, "300 °C": {"log10_of_the_rate_per_s": {"ωB97M-V": -20.9, "PBE0-D3(BJ)": -21.8, "r²SCAN-D4": -26.6, "ωB97M(2)": -26.2, "CCSD(T)": -24.0}, "spread_across_methods_in_powers_of_ten": 5.7, "in_ωB97M-V": {"set_by": "the products' parting", "ΔH_kJ_per_mol": 426, "log10_of_the_prefactor_of_exp(−ΔH/RT)_per_s": 17.9}}, "400 °C": {"log10_of_the_rate_per_s": {"ωB97M-V": -15.2, "PBE0-D3(BJ)": -16.0, "r²SCAN-D4": -20.0, "ωB97M(2)": -19.7, "CCSD(T)": -17.9}, "spread_across_methods_in_powers_of_ten": 4.8, "in_ωB97M-V": {"set_by": "the products' parting", "ΔH_kJ_per_mol": 426, "log10_of_the_prefactor_of_exp(−ΔH/RT)_per_s": 17.8}}}, "species": [{"species": "MoOCl4", "name": "tetrachlorooxomolybdenum", "formula": "Cl4MoO", "spin": "singlet", "starts_relaxed": {"by the learned potential": 16, "by DFT, until clearly higher": 3}, "in_PBE0-D3(BJ)": {"bonds_to_the_centre": [{"ligand": "O", "count": 1, "distances_Å": {"Mo–O": 1.633}, "bond_order": 2.02, "relaxed_force_constant_N_per_m": 952, "ligand's_intrinsic_charge_e": -0.33}, {"ligand": "Cl", "count": 4, "distances_Å": {"Mo–Cl": 2.278}, "bond_order": 0.87, "relaxed_force_constant_N_per_m": 212, "ligand's_intrinsic_charge_e": -0.28}], "angles_degrees": {"Cl–Mo–Cl": [86, 87, 151], "Cl–Mo–O": [104]}, "centre's_charge_e": {"intrinsic": 1.46, "Bader": 2.42}, "dipole_moment_D": 0.14, "highest_filled_level_eV": -8.86, "orbital_gap_eV": 3.27, "zero_point_energy_kJ_per_mol": 23.4, "entropy_at_298_K_J_per_mol_K": 379, "strongest_harmonic_infrared_bands_[cm⁻¹,km/mol]": [[153, 33], [263, 2], [404, 6], [414, 396], [1096, 101]], "atoms_Å": "Mo 0.000 0.000 0.000; O -0.665 -0.714 1.310; Cl -1.781 0.538 -1.315; Cl 0.373 -1.719 -1.449; Cl 2.239 -0.049 0.415; Cl 0.089 2.211 0.545"}}, {"species": "MoCl4", "name": "molybdenum tetrachloride", "formula": "Cl4Mo", "spin": "triplet", "⟨S²⟩_in_ωB97M-V": 2.01, "spins_tried": ["singlet", "triplet"], "electronic_energies_of_other_low_spins_over_this_one_kJ_per_mol": {"broken-symmetry singlet (a mixture of spins, with ⟨S²⟩ = 1.00 in ωB97M-V)": {"ωB97M-V": 30.9, "PBE0-D3(BJ)": 34.4, "r²SCAN-D4": 39.8, "ωB97M(2)": 31.2}}, "starts_relaxed": {"by the learned potential": 22, "by DFT, until clearly higher": 10}, "in_PBE0-D3(BJ)": {"bonds_to_the_centre": [{"ligand": "Cl", "count": 4, "distances_Å": {"Mo–Cl": 2.228}, "bond_order": 1.01, "relaxed_force_constant_N_per_m": 279, "ligand's_intrinsic_charge_e": -0.28}], "angles_degrees": {"Cl–Mo–Cl": [109, 110]}, "centre's_charge_e": {"intrinsic": 1.14, "Bader": 1.87}, "centre's_intrinsic_spin_population": 1.71, "dipole_moment_D": 0.0, "highest_filled_level_eV": -7.31, "orbital_gap_eV": 3.83, "zero_point_energy_kJ_per_mol": 13.1, "entropy_at_298_K_J_per_mol_K": 372, "strongest_harmonic_infrared_bands_[cm⁻¹,km/mol]": [[439, 296]], "atoms_Å": "Mo 0.000 0.000 0.000; Cl -0.144 1.817 -1.281; Cl -1.178 0.308 1.866; Cl 2.133 -0.372 0.525; Cl -0.811 -1.754 -1.109"}}, {"species": "O", "name": "oxygen atom", "formula": "O", "smiles": "[O]", "spin": "triplet", "⟨S²⟩_in_ωB97M-V": 2.004}], "notes_on_the_results": {"doubts": ["ωB97M-V's reaction energy is 34 kJ/mol below CCSD(T)'s 466 (both electronic), so the main value is unsure."]}, "run_times": ["search over shapes, conformers and spins, with the learned potential OrbMol-v2, 2 runs (5 to 6 atoms): 20 to 22 s each on 4 vCPUs (AMD EPYC, Intel Xeon).", "PBE0-D3(BJ) relaxations and vibrations, in the DFT code, 3 runs (1 to 6 atoms): 5 to 2,318 s each on 4 vCPUs (AMD EPYC, Intel Xeon).", "single points in four functionals, with PBE0's charges and bond orders, in the DFT code, 4 runs (1 to 6 atoms): 4 to 194 s each on 4 vCPUs (AMD EPYC).", "PBE0 single points without and with spin–orbit coupling, in the DFT code, 3 runs (1 to 6 atoms): 5 to 93 s each on 4 vCPUs (AMD EPYC).", "CCSD(T) in a triple-zeta basis, and MP2 in a quadruple-zeta one, in the DFT code (6 atoms): 35 s on 16 vCPUs (AMD EPYC).", "CCSD(T) in a triple-zeta basis, and MP2 in a quadruple-zeta one, in the DFT code (5 atoms): 303 s on 8 vCPUs (AMD EPYC).", "CCSD(T) in a triple-zeta basis, and MP2 in a quadruple-zeta one, in the DFT code (1 atoms): 4 s on 4 vCPUs (AMD EPYC).", "PBE0-D3(BJ) single points of the two unrelaxed fragments, in the DFT code (5 atoms): 17 s on 4 vCPUs (AMD EPYC)."]}